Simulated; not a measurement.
{"formula": "Cu2GaBS4", "space_group": "I-4", "property": "infrared spectrum", "method": {"name": "r²SCAN, from the harmonic vibrations at Γ and the Born charges", "program": "dft", "known_error": "In our tests of r²SCAN on 200 measured infrared and Raman lines of 41 crystals, half of the frequencies were within 1.6% and nine in ten within 7%, soft ones worst, but no intensity was compared with a measurement."}, "notes": ["By symmetry, the optical modes are 3A, seen in Raman spectra alone; and 6B + 6E, seen in both Raman and infrared spectra.", "The lines are at their harmonic, transverse frequencies. Stability away from Γ wasn't calculated. Only some are described one by one, mostly the strongest. Intensities are areas, averaged over directions and for a mole of the formula as it's written. A relative one has the largest as 100. Brackets give the direction of the field that is absorbed. Only the main shares of the kinetic energy are given. A line with no motion named may still stretch bonds.", "The remaining notes are on the crystal's structure and ground state.", "r²SCAN puts Cu's and Ag's filled d levels too high, so such a compound's gap is typically 0.6 to 1.1 eV too narrow, and can close."], "values": {"infrared_active_lines": 12, "strongest_line_cm-1": 599, "its_intensity_km_per_mol": 1026, "total_intensity_km_per_mol": 2331, "highest_polar_longitudinal_frequency_cm-1": 622, "lines": [{"frequency_cm-1": 89, "symmetry": "E (⊥ c)", "relative_intensity": 0, "raman_active": true, "kinetic_energy": "Cu 76%, S 15%"}, {"frequency_cm-1": 221, "symmetry": "E (⊥ c)", "relative_intensity": 22, "raman_active": true, "kinetic_energy": "S 56%, Cu 22%, Ga 16%", "motion": "stretches Cu–S"}, {"frequency_cm-1": 258, "symmetry": "B (∥ c)", "relative_intensity": 19, "raman_active": true, "kinetic_energy": "S 54%, Ga 24%, Cu 19%", "motion": "stretches Cu–S"}, {"frequency_cm-1": 302, "symmetry": "E (⊥ c)", "relative_intensity": 3, "raman_active": true, "kinetic_energy": "S 83%", "motion": "turns BS₄ groups"}, {"frequency_cm-1": 378, "symmetry": "E (⊥ c)", "relative_intensity": 22, "raman_active": true, "kinetic_energy": "S 85%", "motion": "bends BS₄ groups"}, {"frequency_cm-1": 402, "symmetry": "B (∥ c)", "relative_intensity": 11, "raman_active": true, "kinetic_energy": "S 87%", "motion": "bends BS₄ groups"}, {"frequency_cm-1": 594, "symmetry": "B (∥ c)", "relative_intensity": 49, "raman_active": true, "kinetic_energy": "B 87%", "motion": "stretches B–S antisymmetrically"}, {"frequency_cm-1": 599, "symmetry": "E (⊥ c)", "relative_intensity": 100, "raman_active": true, "kinetic_energy": "B 87%", "motion": "stretches B–S antisymmetrically"}], "all_absorbing_lines_cm-1": [89, 115, 124, 147, 221, 258, 302, 331, 378, 402, 594, 599], "their_relative_intensities": [0, 0, 1, 1, 22, 19, 3, 0, 22, 11, 49, 100]}, "structure": {"cell": {"a": 5.138, "c": 9.849}, "sites": [["Cu", "2a", 0, 0, 0], ["Cu", "2c", 0, 0.5, 0.25], ["Ga", "2b", 0, 0, 0.5], ["B", "2d", 0, 0.5, 0.75], ["S", "8g", 0.2184, 0.2778, 0.8627]], "relaxed_in": "r²SCAN", "starting_structure": "a calculated one from the Open Quantum Materials Database"}, "ground_state": {"method": "r²SCAN", "program": "dft", "energy_above_hull_meV_per_atom": 9, "magnetic_order": "none"}, "notes_on_the_results": {"notes": ["The Born charges, as means over directions and each element's atoms, are 0.59 for Cu, 2.82 for Ga, 1.94 for B and −1.48 for S."]}, "run_times": {"this_property": ["r²SCAN DFPT Γ-point phonons, permittivity and Born charges with their ground state (8 atoms, 128 k-points, 128-point k-mesh for the field's response in a reduced basis): 3.0 min on 16 vCPUs (AMD EPYC)."]}}